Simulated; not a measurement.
{"formula": "Ti4NbRu3", "space_group": "Pmmm", "property": "electric field gradients and quadrupole couplings", "method": {"name": "r²SCAN", "program": "dft", "known_error": "In our tests on 74 crystals, 83 quadrupole couplings of various elements lay typically 10% from the measured ones, and within 25% four times in five, though small ones can be far off."}, "notes": ["The gradients are for atoms at rest. Vzz is the tensor's principal value of largest size. A coupling is the size of eQVzz/h, for the isotope's tabulated quadrupole moment Q (Stone, IAEA, INDC(NDS)-0833, 2021). A site's number counts its element's sites in the structure's order."], "caution": "Some of these results are doubtful; see the notes after them.", "values": {"sites": {"Ti1": {"Vzz_1e21_V_per_m2": 2.84, "asymmetry": 0.62, "isotope": "49Ti", "quadrupole_coupling_size_MHz": 17.0, "highest_NQR_line_MHz": 3.49}, "Ti2": {"Vzz_1e21_V_per_m2": 0.23, "asymmetry": 0.35, "isotope": "49Ti", "quadrupole_coupling_size_MHz": 1.38, "highest_NQR_line_MHz": 0.293}, "Ti3": {"Vzz_1e21_V_per_m2": 0.71, "asymmetry": 0.84, "isotope": "49Ti", "quadrupole_coupling_size_MHz": 4.26, "highest_NQR_line_MHz": 0.842}, "Nb": {"Vzz_1e21_V_per_m2": -3.22, "asymmetry": 0.1, "Vzz_axis": "along c", "isotope": "93Nb", "quadrupole_coupling_size_MHz": 24.9, "highest_NQR_line_MHz": 4.14}, "Ru1": {"Vzz_1e21_V_per_m2": 2.45, "asymmetry": 0.84, "isotope": "101Ru", "quadrupole_coupling_size_MHz": 27.3, "highest_NQR_line_MHz": 7.41}, "Ru2": {"Vzz_1e21_V_per_m2": 1.08, "asymmetry": 0.52, "isotope": "101Ru", "quadrupole_coupling_size_MHz": 12.0, "highest_NQR_line_MHz": 3.43}}}, "structure": {"cell": {"a": 3.076, "b": 4.406, "c": 8.883}, "sites": [["Ti", "1a", 0, 0, 0], ["Ti", "1c", 0, 0, 0.5], ["Ti", "2r", 0, 0.5, 0.2621], ["Nb", "1f", 0.5, 0.5, 0], ["Ru", "1h", 0.5, 0.5, 0.5], ["Ru", "2s", 0.5, 0, 0.2558]], "relaxed_in": "r²SCAN", "starting_structure": "a calculated one from the Alexandria database"}, "ground_state": {"method": "r²SCAN", "program": "dft", "energy_above_hull_meV_per_atom": 62, "magnetic_order": "none"}, "notes_on_the_results": {"notes": ["By Löwdin's projections, Nb's d orbitals hold 4.62 electrons, and dxy + dx²−y² − (dxz + dyz)/2 − dz² is +0.07, with z along the axis of Vzz. These counts move charge from anions to cations, so they compare only between sites with like neighbours, and to about 0.03 electron. A positive imbalance makes Vzz more positive, but uneven p orbitals, which aren't counted, often outweigh it.", "At Ti1, Ti2, Ti3, Ru1 and Ru2, a coarser mesh of k-points may change the gradient by up to a quarter, or by 0.04 × 10²¹ V/m² where it is small.", "Where the asymmetry is near 1, Vzz's sign and axis say little."]}, "run_times": {"this_property": ["r²SCAN single point with electric field gradients, 2 runs (8 atoms): 16 s (1,500 k-points) and 28 s (3,332 k-points) on 16 vCPUs (AMD EPYC).", "r²SCAN single point (8 atoms, 704 k-points): 34 s on 4 vCPUs (AMD EPYC).", "Together these used 14 vCPU-minutes."]}}